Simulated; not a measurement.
{"formula": "PrAlO3", "space_group": "R-3c", "property": "the elastic constants, and the bulk, shear and Young's moduli", "method": {"name": "small strains, starting from the crystal as relaxed in revPBE", "program": "our DFT code", "run_in": "revPBE", "as_run": ["Our DFT code strained the relaxed crystal, in revPBE."], "in_general": "The cell is strained slightly along each independent direction, its atoms are relaxed, and the elastic constants are read from the stresses, in the ground state's own method and magnetic order. The moduli are Hill's means for a dense polycrystal at 0 K. They say how a perfect crystal gives at first, and nothing of when it yields or breaks. Our DFT code, VASP or ABINIT gives the forces and stresses, and our own scripts fit the constants to them. Outside our DFT code they also relax the atoms, and they correct VASP's stress for its cutoff.", "caveats": ["Our PAW files hold the 4f electrons of Pr in the core, as those of a trivalent ion, so its 4f moments and levels are left out unless a method treats that shell by name."]}, "notes": ["Our DFT code strained the relaxed crystal, in revPBE."], "structure": {"cell": {"a": 5.436, "c": 13.167}, "sites": [["Pr", "6a", 0, 0, 0.25], ["Al", "6b", 0, 0, 0], ["O", "18e", 0.4507, 0, 0.25]], "relaxed_in": "revPBE", "starting_structure": "a calculated one from the Materials Project"}, "values": {"bulk_modulus_in_GPa": 174, "shear_modulus_in_GPa": 112, "Young's_modulus_in_GPa": 277}, "notes_on_the_results": {"notes": ["Elastic constants in GPa (atoms relaxed under strains of about 1%, x along a and y in the plane of a and b): C₁₁ = 331, C₁₂ = 110, C₁₃ = 79.3, C₃₃ = 364, C₄₄ = 107, C₁₄ = 25.8.", "A polycrystal, by Hill's mean: bulk modulus 174 GPa, shear modulus 112 GPa, Young's modulus 277 GPa, Poisson's ratio 0.23."]}, "run_times": {"this_calculation": ["Our DFT code, revPBE relaxation in a fixed cell for the elastic constants, 5 runs (10 atoms, 196 k-points): from 7 s (1 step) to 29 s (4 steps) on 4 vCPUs (AMD EPYC), summing to 90 s."]}}